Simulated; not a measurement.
{"step": "Ru(CH2CHCH2)2(cod)* + O* → Ru(CH2CHCH2)(CH2CCH2)(cod)* + OH*", "abbreviations": {"cod": "1,5-cyclooctadiene, C8H12"}, "face": "Ru(0001)", "about": "Part of a network of reactions for the thermal atomic layer deposition of Ru on itself. The slab was cut from the crystal at rev-vdW-DF2's lattice (a = 2.711, c = 4.276 Å), and is 6.4 Å thick, with its lowest 50% of atoms held. In rev-vdW-DF2's tests of this slab with Cl, CO and an adatom, a finer k-mesh than the energies' moved an energy of adsorption by up to 0.01 eV (0.5%), a wider cell (where the site was the same) by 0.01 eV (0.6%), and more held layers by 0.07 eV (3.3%), where the percentages are of those energies' mean size.", "method": "Plane-wave PAW DFT in our DFT code. rev-vdW-DF2 made the structures and vibrations, from starts that learned potentials proposed, and r²SCAN+rVV10, optB88-vdW and RPBE are single points on those structures. optB88-vdW is close kin to rev-vdW-DF2, so their agreement shows little, and RPBE has no dispersion, so it binds large fragments too weakly. A star marks what is adsorbed. Each fragment is alone in its cell on a clean face, where a film that grows is crowded and rough. Energies are electronic, with no zero-point energy unless they say so. The slab is Ru100, with its lowest 50 atoms held, in a cell of 1.59 nm² by 27.5 Å, with a dipole correction. Its k-mesh is 2×2 shifted for structures and 3×3 shifted for energies, which are extrapolated from a Gaussian smearing of 0.2 eV. Each energy had a search for lower electronic states. rev-vdW-DF2's also tested for a magnet, and the other methods have spin only where it found one. Wavenumbers are with the slab held still, so by the reduced mass the stretch of a bond to one of its atoms is too low, by up to about half where that atom is much the lighter. Reactants and products are each at their lowest found, and apart, from runs that aren't among those timed here. For a metal complex that any cycle doses, a whole silane, H2, O2, O3 and N2O, that is only among the forms in which it lands from the gas. Atoms count as bonded within 1.22 times the sum of their covalent radii plus 0.1 Å, and hollows of different stacking aren't told apart.", "search": "The learned potential PET-MAD began 18 scans and 40 guesses with the bonds half made, and refined the lowest, which it also tried at 24 other places. Another learned potential climbed from 32 copies of the lowest tops. DFT tried 3 of the lowest paths, and a lower one may exist. Moves between sites and conformers are taken to be faster than the step. One calculator jumped between all these structures, which is the likely cause of any warning on its trajectory's energy.", "known_errors": ["Against 15 barriers of small molecules on Ru, Rh, Ir and NiAl, derived from measurements (three are those of functionals that match molecular beams, one of them RPBE), the mean absolute error was 0.41 eV (46% of the mean size) in rev-vdW-DF2, 0.50 (55%) in r²SCAN+rVV10, 0.35 (39%) in optB88-vdW and 0.16 (18%) in RPBE. On average rev-vdW-DF2 put the 7 from the gas 0.56 eV (77%) too low, the 5 splittings on the surface 0.29 eV (31%) too low and the 3 recombinations 0.28 eV (22%) too high. In rev-vdW-DF2, 29 differences between them of over 0.2 eV (0.87 on average) were 58% off, and 86% had the right sign. So rev-vdW-DF2 missed our pass mark (0.2 eV and 25%, with differences under 50% off and 85% right in sign). RPBE met it. Trends between faces are barely tested. No measured case had a halogen, a precursor or a large ligand, or was on Mo or a silicide.", "In all 26 whole reactions that were checked against tabulated enthalpies (of metal halides, carbonyls and RuO₄), all four methods put the way from the gaseous precursor to the film too far uphill, by a mean 1.6 to 1.9 eV a molecule (47% to 57% of the mean size). Their spread doesn't show this error, and how it's shared among the steps is unknown.", "A random 162 steps were searched again on PET-MAD alone, about three times as hard and from another seed. In rev-vdW-DF2 its top was over 0.1 eV lower (about 14% of a typical barrier) in 24, and that much higher in 11. Only 10 of the lower ones were converged saddles that lead to the products, and those were at most 0.5 eV lower.", "As a test of the program alone, VASP made r²SCAN+rVV10 single points on the same structures for 1099 steps of smaller fragments without spin. Its barriers differed from our DFT code's by a mean 0.004 eV (0.6% of their mean size), and by at most 0.03."], "outcome": "The top is a saddle that was converged on DFT's forces, with a negative curvature along its mode. DFT relaxations from its two sides gave the structures before and after it. Those could stop at 0.05 eV/Å, so either may be a shelf and no true minimum.", "top_above_the_reactants_eV": {"rev-vdW-DF2": 1.36, "r²SCAN+rVV10": 1.46, "optB88-vdW": 1.48, "RPBE": 1.4, "range": "0.12 eV, 8% of their mean size (0.12 eV without RPBE)"}, "reaction_energy_eV": {"rev-vdW-DF2": -1.39, "r²SCAN+rVV10": -1.63, "optB88-vdW": -0.96, "RPBE": -0.09, "range": "1.54 eV, 151% of their mean size (0.67 eV without RPBE)", "signs": "agree"}, "rates": {"about": "By transition-state theory, at kT/h over the highest in free energy of the top and the two sides, with no tunnelling, diffusion or count of equivalent paths. Where two fragments meet, a constant is per site, and is to be multiplied by both coverages. The adsorbate's atoms vibrate harmonically on a rigid slab, with imaginary modes and those under 50 cm⁻¹ raised to that, which understates the entropy of what is loosely bound.", "°C": [200, 300, 400], "forward": {"rev-vdW-DF2_zero_point_change_to_the_top_eV": -0.2, "rev-vdW-DF2_prefactor_over_the_top_at_300_°C_per_s": "6.8e+12", "log10_rate_constant_per_s": {"rev-vdW-DF2": [0.4, 2.7, 4.2], "r²SCAN+rVV10": [-0.7, 1.7, 3.5], "optB88-vdW": [-0.8, 1.6, 3.3], "RPBE": [0.0, 2.3, 3.9], "range": [1.2, 1.1, 0.9], "range_without_RPBE": [1.2, 1.1, 0.9]}}, "backward": {"rev-vdW-DF2_zero_point_change_to_the_top_eV": 0.09, "rev-vdW-DF2_prefactor_over_the_top_at_300_°C_per_s": "2.0e+13", "log10_rate_constant_per_s": {"rev-vdW-DF2": [-16.8, -11.6, -7.9], "r²SCAN+rVV10": [-20.5, -14.6, -10.5], "optB88-vdW": [-13.5, -8.8, -5.6], "RPBE": [-3.5, -0.6, 1.5], "range": [17.0, 14.0, 12.0], "range_without_RPBE": [7.0, 5.8, 4.9]}}}, "in_rev-vdW-DF2": {"apart": {"Ru(CH2CHCH2)2(cod)*": "C to 2 Ru; H to 1 Ru; C to 1 Ru", "O*": "O to 3 Ru", "Ru(CH2CHCH2)(CH2CCH2)(cod)*": "Ru to 3 Ru; C to 2 Ru (×3); C to 1 Ru (×4); H to 1 Ru (×2)", "OH*": "O to 3 Ru"}, "along_the_path": {"before": {"eV_against_the_top_on_the_structures_mesh": -0.96, "parting_C5–H6_Å": 1.11, "forming_H6–O38_Å": 2.59, "bonded": "C to 2 Ru; C to 1 Ru; O to 3 Ru"}, "top": {"eV_against_the_top_on_the_structures_mesh": 0.0, "parting_C5–H6_Å": 1.42, "forming_H6–O38_Å": 1.24, "bonded": "C to 3 Ru (×2); C to 1 Ru; O to 2 Ru"}, "after": {"eV_against_the_top_on_the_structures_mesh": -0.25, "parting_C5–H6_Å": 2.06, "forming_H6–O38_Å": 1.0, "bonded": "C to 3 Ru (×2); H to 1 Ru; C to 1 Ru; O to 2 Ru"}}, "at_the_top": {"bonds_to_the_slab_Å": {"C2–Ru(s)": [2.21, 2.43, 2.47], "C5–Ru(s)": [2.1], "C7–Ru(s)": [2.35, 2.44, 2.52], "O38–Ru(s)": [2.05, 2.07]}, "own_bonds_Å": {"Ru1–C5": 2.17, "C2–C5": 1.48, "Ru1–C7": 2.37, "C5–C7": 1.49, "Ru1–C10": 2.28, "Ru1–C13": 2.19, "C10–C13": 1.4, "Ru1–C15": 2.19, "C13–C15": 1.43, "Ru1–C18": 2.21, "Ru1–C20": 2.2, "C18–C20": 1.41, "C20–C22": 1.51, "C22–C25": 1.54, "Ru1–C28": 2.17, "C25–C28": 1.52, "Ru1–C30": 2.17, "C28–C30": 1.42, "C30–C32": 1.51, "C18–C35": 1.52, "C32–C35": 1.54, "H6–O38": 1.24}, "bader_charge_e": -0.94, "bader_charges_e": {"Ru1": 0.76, "C2": -0.27, "C5": -0.35, "C7": -0.34, "C10": -0.11, "C13": -0.07, "C15": -0.11, "C18": -0.14, "C20": -0.1, "C22": 0.06, "C25": 0.05, "C28": -0.1, "C30": -0.09, "C32": 0.05, "C35": 0.05, "O38": -0.95}, "work_function_eV": {"clean": 5.29, "with_it": 4.28}, "d_band_centre_of_the_bonded_atoms_when_clean_eV": -1.46, "largest_move_of_a_slab_atom_Å": 0.07, "wavenumbers_cm-1": "1389i 34 36 51 78 83 103 139 170 183 190 210 222 238 261 276 284 288 302 316 330 343 354 372 380 390 391 444 475 487 501 515 546 561 576 670 680 684 718 763 767 774 800 817 819 848 854 857 875 878 903 912 932 959 963 969 975 980 988 998 1001 1005 1059 1084 1087 1094 1129 1149 1166 1175 1191 1203 1217 1221 1227 1240 1267 1279 1281 1288 1317 1318 1352 1359 1392 1413 1427 1432 1443 1456 1458 1466 1496 2583 2637 2703 2765 2882 2886 2903 2936 2955 2960 2967 2978 2988 2995 3016 3019 3025 3028 3045 3103 3124", "structure_Å": "Ru1 0.00 0.00 4.09; C2 -2.22 0.75 1.78; H3 -3.15 0.27 2.17; H4 -2.24 1.86 2.03; C5 -0.97 0.05 2.15; H6 -0.99 -1.37 2.08; C7 0.29 0.80 1.88; H8 0.33 1.91 2.06; H9 1.30 0.32 2.05; C10 -1.70 1.27 4.92; H11 -1.85 0.90 5.93; H12 -2.62 1.38 4.34; C13 -0.59 2.05 4.58; H14 -0.64 2.71 3.71; C15 0.68 1.77 5.18; H16 1.55 2.29 4.77; H17 0.74 1.56 6.25; C18 1.32 -1.67 3.51; H19 1.44 -1.64 2.41; C20 2.07 -0.73 4.24; H21 2.71 -0.05 3.66; C22 2.49 -0.92 5.68; H23 3.35 -1.61 5.73; H24 2.85 0.05 6.06; C25 1.32 -1.41 6.55; H26 1.30 -2.51 6.59; H27 1.48 -1.08 7.59; C28 -0.03 -0.89 6.07; H29 -0.51 -0.21 6.78; C30 -0.89 -1.63 5.22; H31 -1.97 -1.44 5.31; C32 -0.55 -2.98 4.64; H33 -0.66 -3.75 5.43; H34 -1.28 -3.23 3.86; C35 0.87 -3.03 4.03; H36 1.60 -3.41 4.75; H37 0.87 -3.74 3.19; O38 -1.03 -2.51 1.58; Ru(s) -3.77 0.10 0.03; Ru(s) -1.01 0.13 0.04; Ru(s) -2.40 2.47 0.02; Ru(s) 1.72 0.11 0.02; Ru(s) 0.36 2.47 0.01; Ru(s) -2.35 -2.30 0.03; Ru(s) 0.30 -2.30 0.01"}}, "notes": ["Ru(CH2CHCH2)2(cod)* is taken as it lands from the gas, with no full bond from its Ru to the slab. A form with one may be much lower, and may be the one in which it lands on another face.", "Whatever has over nine atoms other than H is in a wider cell than the rest. Each energy is taken against its own cell's clean slab."], "doubts": ["Some of these results are doubtful; see the notes after them."], "notes_on_the_results": {"doubts": ["Ru(CH2CHCH2)(CH2CCH2)(cod)* is 0.30 eV higher in rev-vdW-DF2 in the lowest pose found with no bond past the usual limit."]}, "run_times": ["a search for a fragment's poses with the learned potential PET-MAD (137 atoms): 1,658 s on 16 vCPUs (Intel Xeon).", "a search for a step's saddles with the learned potential PET-MAD (138 atoms): 2,476 s on 16 vCPUs (Intel Xeon).", "rev-vdW-DF2 search for a saddle and its ends in our DFT code, with the learned potential PET-MAD choosing the steps, 2 runs (138 atoms): 1,524 to 3,794 s each on 16 vCPUs (AMD EPYC, Intel Xeon).", "rev-vdW-DF2 relaxation of a slab in our DFT code (100 atoms): 82 s on 16 vCPUs (AMD EPYC).", "rev-vdW-DF2 single point on a slab in our DFT code, with a search for lower electronic states, 3 runs (100 to 138 atoms): 43 to 1,327 s each on 16 vCPUs (AMD EPYC, Intel Xeon).", "r²SCAN+rVV10 single point on a slab in our DFT code, with a search for lower electronic states, 2 runs (100 to 138 atoms): 330 to 442 s each on 16 vCPUs (AMD EPYC).", "optB88-vdW single point on a slab in our DFT code, with a search for lower electronic states, 2 runs (100 to 138 atoms): 94 to 142 s each on 16 vCPUs (AMD EPYC).", "RPBE single point on a slab in our DFT code, with a search for lower electronic states, 2 runs (100 to 138 atoms): 73 to 268 s each on 16 vCPUs (AMD EPYC, Intel Xeon).", "searches for saddles and their ends with a learned potential, and not DFT (138 atoms): 14 s on one shared H100.", "rev-vdW-DF2 force constants of an adsorbate by finite differences in our DFT code, 7 runs (138 atoms): 1,197 to 4,447 s each on 16 vCPUs (AMD EPYC, Intel Xeon)."]}